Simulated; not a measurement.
{"formula": "KCo2F6", "space_group": "C2/m", "property": "band gap", "method": {"name": "HSE06, without phonons or spin–orbit coupling", "program": "dft", "known_error": "In our tests on 44 magnetic insulators of 3d metals, HSE06 missed the measured gap, mostly an edge of absorption, by 0.7 eV on average, and was usually too wide."}, "notes": ["Whether the gap is direct is judged in the zone of the magnetic cell, which is twice as large as the crystal's primitive cell and folds its bands.", "HSE06 can hold up moments and open a false gap in a compound that is really a metal, as many with one d electron or a mixed valence are.", "The remaining notes are on the crystal's structure and ground state.", "r²SCAN+U can choose the wrong magnetic order, or give one to a crystal that really has none.", "With a U, an order of the d orbitals can distort a crystal far more than it really does."], "structure": {"cell": {"a": 12.431, "b": 9.203, "c": 5.297, "beta": 115.08}, "sites": [["K", "2a", 0, 0, 0], ["K", "2d", 0, 0.5, 0.5], ["Co", "8j", 0.2499, 0.1672, 0.7494], ["F", "4i", 0.1575, 0, 0.7814], ["F", "4i", 0.3436, 0, 0.7258], ["F", "8j", 0.1522, 0.1931, 0.3435], ["F", "8j", 0.1542, 0.3097, 0.8411]], "relaxed_in": "r²SCAN+U (U = 2.3 eV on Co)", "starting_structure": "a calculated one from the Alexandria database"}, "values": {"band_gap_eV": 0.55, "gap_type": "direct", "least_direct_gap_eV": 0.55, "sizes_of_the_largest_moments_within_atomic_spheres_μB": {"Co": 2.96, "F": 0.14}}, "ground_state": {"method": "r²SCAN+U", "program": "dft", "energy_above_hull_meV_per_atom": 49, "band_gap_eV": 0.16, "magnetic_order": "antiferromagnetic"}, "notes_on_the_results": {"notes": ["The remaining notes are on the crystal's structure and ground state.", "The crystal's structure is within 0.1 Å of space group P-31m.", "The crystal's relaxation began in space group P-31m with 9 atoms in the primitive cell, and didn't keep that symmetry."]}, "run_times": {"this_property": ["HSE06 single point with band energies, 3 runs (36 atoms, 16 k-points, spin-polarised): from 2.3 min to 3.8 min (both of those: bands at 3 k-points) on 32 vCPUs (Intel Xeon), summing to 8.8 min.", "PBEsol+U single point, 2 runs (36 atoms, 9 k-points, spin-polarised): 37 to 39 s each on 4 vCPUs (Intel Xeon).", "PBEsol+U search for the lowest filling of the orbitals (36 atoms, 9 k-points, spin-polarised, light settings): 20 min on 4 vCPUs (Intel Xeon).", "Together these used 6.1 vCPU-hours."]}}